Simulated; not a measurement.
{"formula": "LiTlAl2Br8", "space_group": "P-3", "property": "effective masses", "method": {"name": "r²SCAN+rVV10 without spin–orbit coupling or phonons, as the bare bands' conductivity masses, averaged over each edge's carriers at 300 K", "program": "The DFT code and BoltzTraP2 26.3.1"}, "notes": ["A carrier's mass is the harmonic mean over directions.", "The distance to the next band is the least at one k-point, among the states within 0.1 eV of the edge.", "Spin–orbit coupling on its heavy atoms can change the masses markedly.", "The remaining notes are on the crystal's structure and ground state.", "Without spin–orbit coupling, the gap in r²SCAN+rVV10 of a halide of Tl or Pb is typically about 10% too narrow.", "With spin–orbit coupling a gap in r²SCAN+rVV10 is usually too narrow, so it needn't be nearer the real one than the gap without."], "caution": "Some of these results are doubtful; see the notes after them.", "values": {"electron_mass_mₑ": 1.6, "electron_masses_by_direction_mₑ": {"in the ab plane": 1.3, "along c": 2.9}, "electron_density_of_states_mass_mₑ": 3.9, "effective_density_of_conduction_states_at_300_K_per_cm3": 1.9e+20, "conduction_bottom_at": "A", "distance_to_the_next_conduction_band_eV": 0.17, "hole_mass_mₑ": 5.7, "hole_masses_by_direction_mₑ": {"in the ab plane": 8.5, "along c": 3.5}, "hole_density_of_states_mass_mₑ": 11, "effective_density_of_valence_states_at_300_K_per_cm3": 9.3e+20, "valence_top_at": "M", "distance_to_the_next_valence_band_eV": 0.0}, "structure": {"cell": {"a": 6.579, "c": 9.374}, "sites": [["Li", "1a", 0, 0, 0], ["Tl", "1b", 0, 0, 0.5], ["Al", "2d", "1/3", "2/3", 0.2496], ["Br", "2d", "1/3", "2/3", 0.4952], ["Br", "6g", 0.0007, 0.3291, 0.1752]], "relaxed_in": "r²SCAN+rVV10", "starting_structure": "a calculated one from the Alexandria database"}, "ground_state": {"method": "r²SCAN+rVV10", "program": "dft", "energy_above_hull_meV_per_atom": 5, "magnetic_order": "none"}, "notes_on_the_results": {"on_the_method": {"known_error": "We have no test on bands as narrow as its holes', whose masses depend strongly on the functional, and whose real carriers often hop as small polarons."}}, "run_times": {"this_property": ["r²SCAN+rVV10 single point with band energies, 5 runs (12 atoms, 24 k-points): from 6 s (bands at 38 k-points) to 30 s (bands at 320 k-points) on 16 vCPUs (Intel Xeon), summing to 95 s.", "r²SCAN+rVV10 single point with band energies (12 atoms, 24 k-points, bands at 27 k-points): 17 s on 4 vCPUs (Intel Xeon).", "BoltzTraP2, band interpolation and Boltzmann transport (12 atoms, 10 bands, 558 irreducible k-points): 19 s on 4 vCPUs (Intel Xeon).", "Together these used 28 vCPU-minutes."]}}